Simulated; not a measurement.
{"formula": "TiPd2", "space_group": "Immm", "property": "electric field gradients and quadrupole couplings", "method": {"name": "r²SCAN", "program": "our DFT code", "known_error": "In our tests on 74 crystals, 83 quadrupole couplings of various elements lay typically 10% from the measured ones, and within 25% four times in five, though small ones can be far off."}, "notes": ["The gradients are for atoms at rest. Vzz is the tensor's principal value of largest size. A coupling is the size of eQVzz/h, for the isotope's tabulated quadrupole moment Q (Stone, IAEA, INDC(NDS)-0833, 2021).", "The gradient at Pd is what is left of large parts that cancel. In our repeats of gradients over 0.3 × 10²¹ V/m² that passed our other checks, our DFT code's and VASP's sizes differed by over a quarter at 3 of 36 sites of Pd and 12 of 55 of Pt."], "caution": "Some of these results are doubtful; see the notes after them.", "structure": {"cell": {"a": 3.076, "b": 3.424, "c": 8.645}, "sites": [["Ti", "2a", 0, 0, 0], ["Pd", "4i", 0, 0, 0.3422]], "relaxed_in": "r²SCAN", "starting_structure": "a calculated one from the Alexandria database"}, "values": {"sites": {"Ti": {"Vzz_1e21_V_per_m2": -1.81, "asymmetry": 0.04, "Vzz_axis": "along b", "isotope": "49Ti", "quadrupole_coupling_size_MHz": 10.8, "highest_NQR_line_MHz": 2.32}, "Pd": {"Vzz_1e21_V_per_m2": -9.08, "asymmetry": 0.54, "isotope": "105Pd", "quadrupole_coupling_size_MHz": 145, "highest_NQR_line_MHz": 41.3}}}, "ground_state": {"method": "r²SCAN", "program": "our DFT code", "energy_above_hull_meV_per_atom": 0, "magnetic_order": "none"}, "notes_on_the_results": {"notes": ["At Pd, a coarser mesh of k-points may change the gradient by up to a quarter, or by 0.04 × 10²¹ V/m² where it is small."]}, "run_times": {"this_property": ["Our DFT code, r²SCAN single point with electric field gradients (3 atoms, 23,328 k-points): 31 s on 16 vCPUs (AMD EPYC).", "Our DFT code, r²SCAN single point with electric field gradients (3 atoms, 9,000 k-points): 24 s on 4 vCPUs (AMD EPYC).", "Together these used 9.9 vCPU-minutes."]}}